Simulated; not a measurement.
{"formula": "CrN", "space_group": "Fm-3m", "property": "the optical frequencies, with the atoms that move in each", "method": {"name": "lattice dynamics at Γ, starting from the crystal as relaxed in r²SCAN-L", "program": "VASP 6.6.1", "run_in": "r²SCAN-L", "as_run": ["VASP calculated the vibrations at Γ from displacements in r²SCAN-L, for the relaxed crystal, in its magnetic order and averaged over that order's domains."], "in_general": "The harmonic frequencies at the zone centre of the primitive cell are calculated in the ground state's own method and magnetic order, for a metal or an insulator. They leave out the longitudinal shift, anharmonicity and the rest of the zone, so they can't show that a crystal is stable. Against 15 or more crystals' measurements, r²SCAN's and HSE06's highest frequency was typically 2 or 3% off, more if soft. Our DFT code gives the force constants, or VASP the forces on displaced atoms, from which our own scripts take them. The scripts impose the crystal's symmetry and the acoustic sum rule, and find the modes."}, "structure": {"cell": {"a": 4.143}, "sites": [["Cr", "4a", 0, 0, 0], ["N", "4b", 0.5, 0.5, 0.5]], "relaxed_in": "r²SCAN-L", "starting_structure": "a measured one from the Crystallography Open Database"}, "values": {"lowest_optical_vibration_at_Γ_in_cm⁻¹": 365, "highest_vibration_at_Γ_without_the_longitudinal_shift_in_cm⁻¹": 365}, "notes_on_the_results": {"notes": ["VASP calculated the vibrations at Γ from displacements in r²SCAN-L, for the relaxed crystal, in its magnetic order and averaged over that order's domains.", "Optical vibrations at Γ in cm⁻¹: 365 (×3). Its kinetic energy is 79% N and 21% Cr. In a polar crystal these are the transverse frequencies.", "Each element's frequency in cm⁻¹, if one of its atoms moved in every primitive cell, all in step, with the other atoms held, as a root mean square over sites and directions: Cr 168 and N 324. That leaves out the forces between an atom and its own copies, the nearest 2.9 Å away, so an atom that moved alone could be far faster. The root mean square of all the frequencies at Γ, with the three acoustic ones as zero, is 258 cm⁻¹."]}, "run_times": {"this_calculation": ["VASP, r²SCAN-L forces in one displaced cell for Γ phonons, 8 runs (8 atoms, 1,260 k-points, spin-polarised): 4.5 to 37 min each on 16 vCPUs (AMD EPYC), summing to 2.1 h."]}}